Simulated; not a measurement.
{"formula": "YScO3", "space_group": "Ibca", "property": "point defect", "of": {"defect": "Sc on Y's site", "site": ["Y", "8e", 0, 0.25, 0.0361]}, "method": {"name": "HSE06 supercell at one k-point, with the atoms relaxed from where r²SCAN left them after a search in PBEsol, and corrected for its size, with r²SCAN's changes of energy in a larger supercell of 160 atoms", "program": "VASP 6.6.1, with our DFT code for the band gap and the permittivities, and pydefect 0.10.1 for the correction", "known_error": "This sort of defect wasn't checked systematically, but donors' levels deeper than 0.1 eV were 0.3 eV from measured ones on average, and anion vacancies' 0.5 eV; those tests had no larger supercell and no relaxation in the hybrid."}, "notes": ["An electron that might trap itself beside it wasn't sought. This Sc has no valence electron left to give once the defect's charge is 0, so at +2 the further holes are on the host's atoms. Only the nearest neighbours are listed, so longer bonds may be left out. An element's sites are numbered in the order in which the structure lists them.", "The remaining notes are on the crystal's structure and ground state.", "The gap in r²SCAN is typically 20 to 30% too narrow, by our tests."], "caution": "Some of these results are doubtful; see the notes after them.", "values": {"host_band_gap_eV": 5.64, "stable_charges": null, "transition_levels": [{"charges": "+2/0", "above_valence_band_eV": null, "below_conduction_band_eV": null}, {"charges": "0/-1", "above_valence_band_eV": null, "below_conduction_band_eV": null}, {"charges": "-1/-2", "above_valence_band_eV": null, "below_conduction_band_eV": null}]}, "structure": {"cell": {"a": 10.187, "b": 10.213, "c": 10.293}, "sites": [["Y", "8d", 0.25, 0.0322, 0], ["Y", "8e", 0, 0.25, 0.0361], ["Sc", "8b", 0.25, 0.25, 0.25], ["Sc", "8c", 0.4626, 0, 0.25], ["O", "16f", 0.1098, 0.1505, 0.8744], ["O", "16f", 0.1163, 0.1082, 0.1616], ["O", "16f", 0.1577, 0.1224, 0.6182]], "relaxed_in": "r²SCAN", "starting_structure": "an ordered model of a disordered alloy, made by putting other elements into a structure from the Materials Project or the Crystallography Open Database and relaxing it with the learned potential PET-OMat"}, "ground_state": {"method": "r²SCAN", "program": "our DFT code", "energy_above_hull_meV_per_atom": 38, "magnetic_order": "none"}, "notes_on_the_results": {"notes": ["Charges from +2 to −2 were calculated, in a supercell of 80 atoms whose images lie 10.2 Å apart. There, at one mean-value k-point, away from Γ, VASP relaxed 65 defect structures with PBEsol, and then, with r²SCAN, the best at each charge that the defect held. A relaxation stops, often at its first step in the second functional, once it is predicted to gain under 4 meV more in the first or 8 meV in the second, and that gain is counted. One that runs out of steps may have up to 50 meV left. The size correction (after Kumagai and Oba) uses a static permittivity of 14.6 to 17.7 by axis. Each of two sites of Y had its own search through the charges. The numbers here are for the site Y2, on which the defect costs least in r²SCAN, to within 0.1 eV, in mid-gap.", "VASP then relaxed the perfect cell and five of the defect's structures in HSE06, on the same lattice. The perfect cell's atoms moved by up to 0.01 Å, which gained 0.01 eV, and the defect's structures were given the same moves beforehand. The valence-band top is the perfect cell's highest level, moved by r²SCAN's step from its k-point to the true top. The gap of 5.64 eV is HSE06's by our DFT code on r²SCAN's structure, plus the 0.02 eV by which relaxing widened it at the cell's k-point.", "The study in r²SCAN has these doubts. At a charge of −1, but for the move of the conduction-band bottom to HSE06's, electrons are bound hardly more deeply than in the perfect crystal, if at all, and may lie on the host. So that charge isn't counted. At a charge of −2, but for the move of the conduction-band bottom to HSE06's, electrons are bound hardly more deeply than in the perfect crystal, if at all, and may lie on the host. So that charge isn't counted. A hole traps itself beside it by 0.70 eV, and in the perfect crystal by 0.61 eV, so the defect hardly binds it, and the energy and levels at a charge of +1 aren't counted. Whether a charge more positive than 0 is stable isn't known, since that turns on an energy that this method can't give. Whether a charge more negative than 0 is stable isn't known, since that turns on an energy that this method can't give. The hybrid started only from its structures, so a level beside a charge of +1, −1 and −2 isn't settled here either.", "With r²SCAN, VASP also relaxed the states that are stable or nearly so in a larger supercell, of 160 atoms whose images lie 14.4 Å apart, and corrected them likewise. That changed their energies by +0.10 eV at +2, 0.00 eV at +1, 0.00 eV at 0, +0.02 eV at −1 and +0.11 eV at −2. HSE06 wasn't run in that cell, and its energies at those charges are given the same changes.", "As the Fermi level rises through the gap, the defect's charge seems to go from +2 to 0, then −1, then −2. (+2/0) isn't settled, and came out 0.66 eV above the valence-band top and 4.98 eV below the conduction-band bottom. It takes more than one electron at once (negative U), and there the charge +1 lies 0.22 eV higher. (0/−1) isn't settled, and came out 5.39 eV above the valence-band top and 0.25 eV below the conduction-band bottom. (−1/−2) isn't settled, and came out 5.45 eV above the valence-band top and 0.19 eV below the conduction-band bottom.", "Counting from the valence-band top, the study from r²SCAN's energies, in HSE06's gap of 5.62 eV on r²SCAN's structure, has (+2/+1) unsettled at 0.35 eV; (+1/0) at 0.71 eV; (0/−1) at 5.26 eV; (−1/−2) at 5.31 eV. That study's energy at a charge of +1 isn't plain r²SCAN's, whose self-interaction tends to spread a carrier. The trapped hole's energy is taken from its orbital, as calculated in the same structure without that carrier. Not all of that study's levels are settled.", "At a charge of 0, it has 6 O at 2.13 to 2.17 Å, where Y had 6 O at 2.23 to 2.26 Å. At a charge of −1, with one unpaired electron and 69% of the atoms' spin on one Sc and two Y, it has 6 O at 2.13 to 2.18 Å, where Y had 6 O at 2.23 to 2.26 Å. At a charge of −2, it has 6 O at 2.11 to 2.19 Å, where Y had 6 O at 2.23 to 2.26 Å. At a charge of +2, it has 6 O at 2.05 to 2.13 Å, where Y had 6 O at 2.23 to 2.26 Å, and lies 0.3 Å off the site, and 2 O atoms have moved 0.8 Å off their sites, and two O have formed a bond of 1.50 Å.", "The defect's own relaxation in HSE06 gained 0.03 eV at +2, 0.02 eV at +1, 0.01 eV at 0, 0.02 eV at −1 and 0.02 eV at −2. With self-interaction taken out, the study in r²SCAN traps a hole 0.71 eV from the valence-band top, at a charge of +1. Methods can differ by half an eV or more on such a carrier, even on one structure.", "The following capture's numbers are only for information, and aren't settled, since one of its two states isn't counted as stable. At a charge of +2 the defect can capture an electron from the conduction-band bottom, which frees 4.76 eV. The atoms then move, by 3.5 amu^½ Å in mass-weighted distance, and give 3.96 eV to phonons, so the emission peaks at 0.80 eV. Of that relaxation, 0.32 eV is the correction for the cell's size, mostly for the ions' polarisation beyond it. The motion and its forces are only those within the cell. By the forces that set off that motion, the phonons' mean energy is 58 meV, and so the Huang–Rhys factor is 68. That makes the band 1.13 eV wide at half its height in the cold, and 1.26 eV at 300 K. The two states' parabolas cross 0.04 eV up, which is the classical barrier to capture without light. Any error in HSE06's gap passes into these energies. This capture is at the level (+2/+1), 0.88 eV above the valence-band top and 4.76 eV below the conduction-band bottom. That isn't among the levels above, since the state at a charge of +1 misses being stable by 0.22 eV where it comes nearest. In that state, with one unpaired electron and 83% of the atoms' spin on two O, it has 6 O at 2.10 to 2.17 Å, where Y had 6 O at 2.23 to 2.26 Å.", "Where Sc has a partly filled d or f shell, its levels are less sure, since its starting structures and spins come from semilocal functionals, and a hybrid too can misplace such a shell. That near the conduction-band bottom, and at so high a charge, (−1/−2) may not lie in the gap at all, given the error of the correction for the cell's size.", "The levels on the other site are only for information, and are from r²SCAN's energies in the first supercell, counted from HSE06's valence-band top. On Y1 it costs as much in mid-gap, and has (+2/+1) at 0.57 eV; (+1/0) at 0.69 eV; (0/−1) at 5.31 eV; (−1/−2) at 5.31 eV; (−2/−3) at 5.45 eV; (−3/−4) at 5.59 eV.", "HSE06 often makes so wide a gap too narrow, by a few tenths of an eV or, in the widest, by over 2 eV, so levels may lie further from one edge or both than is given, and one just inside the true gap may be missed.", "The remaining notes are on the crystal's structure and ground state.", "Another structure of this formula, one from the Materials Project in space group Pnma, lies 23 meV per atom below the crystal."]}, "run_times": {"this_property": ["Our DFT code, r²SCAN single point (40 atoms, 3×3×3 k-mesh): 17 s on 4 vCPUs (AMD EPYC).", "Our DFT code, HSE06 single point with band energies (40 atoms, 16 k-points, bands at 5 k-points): 5.4 min on 16 vCPUs (Intel Xeon).", "Our DFT code, r²SCAN single point with band energies (40 atoms, 32 k-points, bands at 4 k-points): 28 s on 4 vCPUs (Intel Xeon 6975P-C).", "Our DFT code, r²SCAN DFPT Γ-point phonons, permittivity and Born charges with their ground state (40 atoms, 3×3×3 k-mesh, further k-points of its own for the field's response): 7 s on one H100 GPU.", "pydefect, finite-size charge corrections, 88 runs: 1 to 5 s each on 4 vCPUs (AMD EPYC), summing to 4.0 min.", "Its runs, timed or not, include those on the perfect crystal, and the semilocal search for the defect's structures."]}}